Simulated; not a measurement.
{"formula": "GdCmZr2O7", "space_group": "Imma", "property": "altermagnetism and spin splitting", "method": {"name": "r²SCAN", "program": "dft", "known_error": "Its classing of a given order agreed with a second analysis for all 137 antiferromagnets in our tests, and r²SCAN overstated the largest splitting by 40% in the one metal that we set against photoemission (Yang et al., arXiv:2405.12575)."}, "notes": ["These values belong to the calculated collinear order, which may well not be the real one, and another order would have others.", "The remaining notes are on the crystal's structure and ground state.", "Nearly all the compounds of Cm from which the hull is built are copies of like elements' compounds, so a missing competing phase is likelier than usual.", "The gap in r²SCAN is typically 20 to 30% too narrow, by our tests.", "With spin–orbit coupling a gap in r²SCAN is usually too narrow, so it needn't be nearer the real one than the gap without.", "r²SCAN can choose the wrong magnetic order, or give one to a crystal that really has none."], "structure": {"cell": {"a": 7.51, "b": 7.514, "c": 10.627}, "sites": [["Gd", "4a", 0, 0, 0], ["Cm", "4c", 0.25, 0.25, 0.25], ["Zr", "4b", 0, 0, 0.5], ["Zr", "4d", 0.25, 0.25, 0.75], ["O", "4e", 0, 0.25, 0.1207], ["O", "4e", 0, 0.25, 0.4135], ["O", "4e", 0, 0.25, 0.8361], ["O", "16j", 0.2121, 0.0392, 0.6244]], "relaxed_in": "r²SCAN", "starting_structure": "a guess, made by putting other elements into another crystal's structure, with its cell estimated from like compounds, by learned potentials and a fit to DFT's volumes"}, "values": {"is_altermagnet": true, "largest_spin_moment_within_a_sphere_μB": 6.85, "wave_type": "d", "mean_splitting_in_the_top_1_eV_of_filled_states_eV": 0.036, "mean_splitting_in_the_bottom_1_eV_of_empty_states_eV": 0.016, "largest_splitting_in_those_filled_states_eV": 0.219, "is_clearly_below_other_sorts_of_order": false, "best_other_order_less_best_altermagnet_meV_per_magnetic_atom": -0.1}, "ground_state": {"method": "r²SCAN", "program": "dft", "energy_above_hull_meV_per_atom": 10, "magnetic_order": "antiferromagnetic"}, "notes_on_the_results": {"notes": ["In the calculated order, Cm spins are opposed in all of the Cm–Cm pairs at 3.75 Å. In the calculated order, Gd spins are opposed in all of the Gd–Gd pairs at 3.76 Å. The real crystal's pattern can be another.", "It is an altermagnet, of d-wave type. No translation or inversion takes one spin's atoms to the other's, but a twofold rotation does. So the two spins' bands are split, with a sign that changes across two surfaces through Γ. Of the orders that were searched, the best that isn't an altermagnet lies within 0.5 meV per Gd or Cm atom of it, which is too close to rank. That compares the best order of each sort on the structure and k-points of the search's rougher runs, and so leaves out what each gains by relaxing. The two oppose about the same shares of the near pairs of spins, so a list of orders by those shares may show them as one. An order that alternates from cell to cell is no altermagnet. For each of the 5 distinct ways to double the cell, the one that is most like this order was also run, with no atom moved from this order's own relaxed structure. The lowest of those, which alternates across the (001) planes, lies within 0.5 meV per Gd or Cm atom of it, which is too close to rank. The energy that is given for the best other order counts the lowest of the doubled cells too.", "The splittings leave out spin–orbit coupling, and are between each band and the same band of the other spin at its k-point. A mean splitting is over a mesh of 251 k-points that is skewed to keep off the planes where symmetry allows no splitting. The largest splitting found in the top 1 eV of the filled states is 0.22 eV, between −0.70 and −0.48 eV from the valence top, at the zone-boundary point k = (0.5, 0, 0.5). Bands are paired in order of energy, which understates a splitting where they cross. Here k is in the reciprocal axes of the conventional cell."]}, "run_times": {"this_property": ["r²SCAN single point with band energies (22 atoms, 5×5×5 k-mesh, bands at 125 k-points, spin-polarised): 2.9 min on 16 vCPUs (Intel Xeon).", "r²SCAN single point, 6 runs (spin-polarised): from 71 s (22 atoms, 4×4×4 k-mesh) to 1.7 min (44 atoms, 32 k-points) on 16 vCPUs (Intel Xeon), summing to 8.9 min.", "Together these used 3.2 vCPU-hours."]}}